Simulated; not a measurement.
{"material": "amorphous Si₆₆H₃₄ at 2.218 g/cm³", "family": "covalent amorphous films", "design": {"base": "Si", "second": "H", "second_percent": 34, "third": null, "third_percent": 0, "fourth": null, "fourth_percent": 0, "packing": 103}, "nominal_atomic_percent": {"H": 34.0, "Si": 66.0}, "method": "One cell of this glass, which learned potentials quenched from the melt and DFT then relaxed. One cell's values scatter about the glass's. Springs hindered gas molecules from forming while it was hot, and where there is Si they also hinder any O from bonding to C or H. The density is an input. So fast a quench leaves far more dangling bonds than a real film has, and the composition may really crystallise or unmix. VASP then calculated the cells in r²SCAN+rVV10 at one k-point, without spin. A cell counts as relaxed if no force is over 0.15 eV/Å. A learned potential proposes how the ions follow a strain or a field, and directions in which it slides are pinned. That can leave one cell's modulus a fifth too high. The moduli are Voigt's averages, an upper bound. Neighbours are counted within 0.4 Å of the sum of their covalent radii but not across four-membered rings, and their means are over the atoms other than hydrogen. The mean bond length averages each kind of bond's median, and leaves out bonds to hydrogen. The formation energy is from the elements' crystals and molecules, whose runs had their own cutoff and k-meshes, with no correction. The electrons' responses are plain r²SCAN's. The spectrum is of independent electrons on a finer mesh, with the empty bands raised by HSE06's shift. The index is at 633 nm, from ε∞ in a finite field, with that spectrum's dispersion. A defect's absorption can pull a cell's index below √ε∞.", "check_against_measurements": {"summary": "Against measurements on deposited films, at their measured densities, this method's mean error, and its root-mean-square error in a change, were: Young's modulus 15% high and 31% (9 cases, and 4 with no value); index 31% high and 76% (10 cases, and 7 with no value); dielectric constant κ 4% low and 23% (13 cases, and 1 with no value). Over amorphous materials of all sorts, they were 1% high and 2% for 50 bond lengths, and 1% high and 13% for 53 coordination numbers. The index did no better than predicting no change. No formation energy or thermal conductivity was compared.", "properties": {"Young's modulus": {"bar": "missed, with an error in a change of 31%, against a bar of 22% and 143% for predicting no change", "least_change_taken_as_resolved": "37%"}, "dielectric constant κ": {"bar": "missed, with an error in a change of 23%, against a bar of 15% and 40% for predicting no change", "least_change_taken_as_resolved": "27%"}, "mean bond length": {"bar": "missed, with an error in a change of 2.7% among films, against a bar of 2% and 22% for predicting no change", "least_change_taken_as_resolved": "4%"}, "mean coordination number": {"bar": "missed, with an error in a change of 13% (15% among films), against a bar of 10% and 69% for predicting no change", "least_change_taken_as_resolved": "17%"}}, "failed": {"refractive index": "an error in a change of 76%, against a bar of 3.5% and 18% for predicting no change"}}, "atoms_in_the_cell": {"H": 44, "Si": 85}, "density_g_per_cm3": 2.218, "youngs_modulus_gpa": 92.91, "mean_coordination": 3.965, "mean_bond_length_angstrom": 2.324, "formation_energy_ev_per_atom": 0.242, "pressure_gpa": 5.325, "static_dielectric_constant": 15.199, "refractive_index": 3.706, "bulk_modulus_gpa": 70.328, "shear_modulus_gpa": 36.298, "electronic_dielectric_constant": 12.173, "hse06_gap_between_levels_at_gamma_ev": 1.055, "failures": [], "structure_from_the_learned_potential": {"cubic_cell_side_angstrom": 12.21, "positions_angstrom": {"H": [[1.712, 9.611, 9.235], [3.589, 9.77, 10.399], [11.95, 11.612, 7.573], [7.274, 8.054, 5.201], [9.018, 9.483, 0.416], [7.231, 10.396, 11.948], [7.756, 11.259, 8.038], [10.793, 5.893, 0.83], [3.929, 9.122, 6.486], [3.214, 8.74, 4.293], [5.257, 11.453, 11.202], [6.2, 2.834, 8.541], [6.553, 1.049, 11.233], [12.008, 9.897, 2.386], [6.956, 4.643, 7.247], [1.773, 10.145, 11.195], [4.991, 5.615, 6.685], [9.827, 2.796, 3.8], [4.051, 7.297, 7.806], [5.672, 12.065, 9.025], [4.205, 10.271, 8.42], [8.8, 5.626, 7.215], [7.752, 1.373, 1.069], [7.825, 5.696, 5.549], [10.728, 0.602, 8.719], [5.015, 2.546, 9.843], [7.539, 9.246, 7.116], [7.415, 8.055, 1.679], [8.78, 0.955, 2.94], [5.53, 6.351, 9.045], [1.551, 0.523, 8.775], [6.661, 1.084, 6.464], [5.513, 4.909, 4.609], [5.982, 7.728, 7.153], [4.897, 4.588, 8.66], [8.642, 7.518, 6.126], [6.684, 5.66, 10.849], [9.217, 8.045, 10.699], [7.647, 10.303, 2.051], [3.575, 0.433, 10.068], [7.322, 3.83, 0.05], [7.341, 8.264, 11.125], [0.359, 11.205, 9.976], [7.788, 3.016, 5.699]], "Si": [[7.945, 1.847, 6.616], [9.479, 7.241, 3.202], [9.776, 1.223, 11.515], [10.705, 3.571, 8.553], [12.057, 6.995, 9.84], [1.286, 8.368, 8.541], [0.982, 7.143, 4.944], [4.763, 6.049, 5.199], [4.321, 11.621, 4.521], [3.718, 6.807, 10.985], [6.459, 7.346, 8.493], [0.885, 1.261, 3.789], [5.407, 2.537, 3.94], [4.458, 3.289, 10.996], [11.867, 7.122, 3.075], [2.262, 11.019, 0.068], [1.087, 11.057, 5.468], [2.219, 3.53, 10.275], [9.712, 0.56, 5.863], [3.473, 5.097, 2.225], [7.711, 2.502, 8.827], [0.063, 4.834, 3.177], [3.931, 0.538, 6.532], [6.501, 8.971, 10.126], [9.376, 6.368, 1.007], [10.863, 2.683, 6.35], [6.251, 0.376, 3.704], [11.007, 11.83, 0.354], [2.593, 5.556, 4.412], [1.148, 1.456, 10.236], [8.537, 5.364, 4.299], [8.454, 6.249, 8.521], [6.082, 7.636, 2.189], [10.601, 4.352, 4.764], [4.488, 8.928, 11.205], [9.701, 8.288, 12.085], [0.906, 0.619, 0.204], [0.006, 5.251, 8.243], [5.615, 4.083, 7.476], [12.119, 3.86, 1.086], [3.567, 2.774, 2.319], [7.997, 11.346, 4.786], [4.323, 9.376, 5.072], [2.998, 6.822, 8.731], [5.725, 5.415, 1.677], [7.799, 10.846, 9.63], [1.053, 8.007, 1.401], [10.538, 11.161, 7.321], [11.393, 12.056, 4.311], [11.147, 1.653, 9.708], [6.456, 0.726, 1.414], [0.869, 8.953, 6.305], [1.351, 2.216, 1.798], [5.981, 7.904, 4.504], [0.766, 4.997, 11.451], [10.103, 7.809, 8.825], [4.734, 9.315, 1.281], [11.97, 8.433, 11.725], [3.996, 12.204, 11.431], [2.261, 11.539, 3.55], [2.525, 9.808, 1.971], [11.583, 5.975, 6.138], [11.559, 10.473, 10.787], [4.494, 2.722, 6.038], [8.643, 4.472, 12.021], [10.815, 10.802, 2.45], [10.029, 2.946, 0.772], [0.907, 2.231, 5.926], [5.088, 11.33, 7.874], [5.412, 5.334, 11.558], [10.869, 9.583, 5.645], [8.894, 2.413, 2.679], [2.266, 6.221, 0.518], [2.494, 3.882, 6.058], [7.092, 3.944, 3.036], [6.606, 10.708, 1.062], [1.71, 0.402, 7.089], [7.774, 0.813, 10.426], [9.349, 9.587, 3.787], [2.222, 4.693, 8.227], [10.066, 7.647, 6.529], [7.002, 10.578, 6.758], [9.898, 10.068, 9.252], [8.819, 4.34, 9.689], [4.623, 1.8, 0.524]]}}, "structure_relaxed_by_dft": {"cubic_cell_side_angstrom": 12.21, "positions_angstrom": {"H": [[1.76, 9.808, 9.088], [3.523, 9.782, 10.459], [11.923, 11.431, 7.578], [7.298, 7.988, 5.187], [9.212, 9.448, 0.761], [7.263, 10.297, 11.95], [7.696, 11.231, 7.974], [10.803, 5.826, 0.795], [3.781, 9.12, 6.414], [3.22, 8.692, 4.163], [5.208, 11.533, 11.091], [6.191, 2.775, 8.45], [6.585, 1.139, 11.212], [11.988, 9.957, 2.414], [6.986, 4.648, 7.219], [1.69, 10.202, 11.15], [4.968, 5.617, 6.688], [9.805, 2.684, 3.825], [4.105, 7.414, 7.855], [5.68, 11.973, 8.979], [4.172, 10.219, 8.335], [8.781, 5.564, 7.295], [7.714, 1.409, 1.017], [7.779, 5.642, 5.55], [11.577, 0.651, 8.832], [5.314, 2.6, 9.932], [7.586, 9.181, 7.085], [7.43, 8.101, 1.762], [8.703, 0.915, 2.895], [5.505, 6.284, 8.999], [1.596, 12.191, 8.49], [6.643, 0.994, 6.485], [5.515, 4.858, 4.609], [5.998, 7.66, 7.089], [4.89, 4.51, 8.631], [8.542, 7.345, 6.152], [6.778, 5.853, 10.905], [9.1, 8.403, 10.828], [7.624, 10.34, 2.066], [3.498, 0.564, 9.976], [7.307, 3.78, 0.076], [7.283, 8.245, 11.048], [0.298, 11.232, 10.005], [7.715, 2.982, 5.622]], "Si": [[7.912, 1.803, 6.524], [9.471, 7.191, 3.163], [9.786, 1.171, 11.431], [10.717, 3.617, 8.611], [12.008, 7.268, 9.634], [1.321, 8.54, 8.442], [0.953, 7.128, 4.917], [4.743, 6.001, 5.176], [4.331, 11.587, 4.474], [3.693, 6.812, 10.99], [6.418, 7.304, 8.457], [0.872, 1.289, 4.002], [5.441, 2.521, 3.927], [4.695, 3.366, 11.034], [11.852, 7.086, 3.038], [2.253, 11.076, 12.198], [1.061, 11.052, 5.426], [2.519, 3.629, 10.223], [9.758, 0.609, 5.946], [3.485, 5.109, 2.229], [7.714, 2.506, 8.732], [0.089, 4.812, 3.203], [3.967, 0.515, 6.483], [6.432, 8.965, 10.061], [9.385, 6.3, 0.958], [10.865, 2.702, 6.428], [6.257, 0.338, 3.664], [10.971, 11.811, 0.388], [2.541, 5.526, 4.397], [0.986, 2.188, 10.998], [8.555, 5.322, 4.327], [8.442, 6.243, 8.585], [6.084, 7.659, 2.226], [10.641, 4.356, 4.808], [4.463, 8.932, 11.215], [9.71, 8.305, 12.168], [0.883, 0.604, 0.479], [0.0, 5.335, 8.365], [5.635, 4.1, 7.422], [12.171, 3.75, 1.134], [3.598, 2.779, 2.345], [7.958, 11.274, 4.762], [4.274, 9.34, 5.024], [2.996, 6.947, 8.72], [5.751, 5.442, 1.693], [7.702, 10.877, 9.531], [1.059, 7.953, 1.366], [10.49, 11.119, 7.311], [11.357, 12.069, 4.379], [11.316, 1.759, 9.783], [6.438, 0.722, 1.361], [0.764, 8.961, 6.213], [1.36, 2.2, 2.046], [5.972, 7.873, 4.549], [0.701, 4.82, 11.376], [9.986, 7.911, 8.797], [4.73, 9.332, 1.292], [11.965, 8.373, 11.691], [3.95, 0.088, 11.318], [2.262, 11.574, 3.55], [2.502, 9.847, 1.908], [11.576, 5.981, 6.189], [11.539, 10.451, 10.82], [4.502, 2.704, 6.024], [8.651, 4.384, 12.043], [10.776, 10.841, 2.504], [10.067, 2.856, 0.751], [0.914, 2.264, 6.122], [5.094, 11.261, 7.807], [5.502, 5.462, 11.569], [10.718, 9.491, 5.668], [8.9, 2.377, 2.667], [2.235, 6.1, 0.478], [2.51, 3.899, 6.077], [7.121, 3.945, 3.014], [6.616, 10.705, 1.025], [1.76, 0.339, 7.054], [7.754, 0.823, 10.356], [9.296, 9.561, 3.754], [2.228, 4.803, 8.21], [9.953, 7.587, 6.536], [6.917, 10.412, 6.595], [9.826, 10.143, 9.295], [8.784, 4.314, 9.718], [4.6, 1.823, 0.508]]}}, "run_times": ["melt and quenches on learned NEPs in LAMMPS, and an anneal on PET-MAD-S 1.6, 6 runs (129 to 130 atoms): 5,439 to 5,629 s each on 4 vCPUs (AMD EPYC).", "r²SCAN+rVV10 relaxation in VASP, 6 runs (129 to 130 atoms): 279 to 1,125 s each on 16 vCPUs (AMD EPYC, Intel Xeon).", "r²SCAN response to a field in VASP, with no result: 27 s on 16 vCPUs (Intel Xeon).", "r²SCAN+rVV10 elastic constants in VASP, 5 runs (129 to 130 atoms): 482 to 873 s each on 16 vCPUs (AMD EPYC, Intel Xeon).", "HSE06 levels in VASP, 4 runs (129 to 130 atoms): 53 to 93 s each on 16 vCPUs (AMD EPYC).", "r²SCAN optical spectrum in VASP, 4 runs (129 to 130 atoms): 209 to 343 s each on 16 vCPUs (AMD EPYC, Intel Xeon).", "r²SCAN response to a field in VASP, 3 runs (129 to 130 atoms): 547 to 696 s each on 16 vCPUs (AMD EPYC, Intel Xeon).", "r²SCAN+rVV10 force constants in VASP, 3 runs (129 to 130 atoms): 284 to 542 s each on 16 vCPUs (AMD EPYC, Intel Xeon).", "r²SCAN+rVV10 elastic constants in VASP, with no result: 602 s on 16 vCPUs (Intel Xeon)."]}